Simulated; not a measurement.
{"material": "Au(111) on B-ended VB₂(0001) (aluminium diboride structure)", "family": "metal films on borides", "design": {"metal": "Au(111)", "substrate": "VB2(0001):B"}, "interface": "Au(111) on B-ended VB₂(0001) (aluminium diboride structure)", "metal_structure": "fcc", "model": "A clean film on a clean face, at 0 K. It is strained to a common cell with at least six of its atoms to a layer, and never to a smaller one or a multiple of that, even where the two lattices match, so it usually meets the face at many different sites. The work of adhesion is the work to part them, or twice the metal's surface energy if that is less. The contact angle follows from it by the Young–Dupré equation.", "method": "r²SCAN+rVV10 with PAW at 450 eV, in the DFT code. The learned potential PET-MAD searched for the face's reconstruction and the film's placing, and DFT relaxed the lowest that it found, with the ceramic's lower half held and the film's outer layers rigid. There is no dipole correction. The metal's surface energy is for the film's own strain, by r²SCAN+rVV10, with its own PAW datasets and a smooth cutoff centred on 420 eV. The crystal was strained in the plane as the film is, and its planes' spacing was relaxed. A slab of eight such planes, with one cell in the plane and so no room to reconstruct, was relaxed, and counted from that crystal. With no strain that method gives 1.21 J/m², against 1.22 at 450 eV in the DFT code. Each material's crystal, the ceramic's surface energy and an insulator's band edges were calculated once beforehand, and aren't among this design's timed runs. The crystals and edges are from the DFT code, and a surface energy whose method isn't given above is from the DFT code.", "check_against_measurements": {"summary": "The work of adhesion was compared with published wetting, mostly read at second hand (Samsonov 1973, Passerone 2006 and 2007, and others). Nearly all is of liquid drops, whose works were divided by 0.78, the median ratio of the liquids' measured tensions to the calculated surface energies. On 18 pairs, changes were 1.21 J/m² off, against 1.36 for predicting none. All 18 were calculated to wet fully, though 13 were measured at over 90°, perhaps on oxidised faces. Each value is then twice the metal's surface energy, whatever the substrate. With one disputed pair, Cu on TiB₂, the method is no better than predicting no change. The height is unchecked. Those pairs are all on TiB₂, ZrB₂ and HfB₂, so the other borides are unchecked, as are films of Sb, Bi and compounds.", "properties": {"work of adhesion": {"bar": "missed, with an error in a change of 1.21 J/m² where at most 0.45 was allowed, and 55% of signs right where 80% were needed", "least_change_taken_as_resolved": "1.3 J/m²"}}}, "caution": "Some of these results are doubtful; see the notes after them.", "work_of_adhesion_J_per_m2": 2.48, "work_to_part_J_per_m2": 2.48, "work_to_part_before_sides_relax_J_per_m2": 2.56, "work_to_part_by_PET_MAD_J_per_m2": 1.74, "given_back_as_sides_relax_J_per_m2": {"film": 0.07, "ceramic": 0.02}, "contact_angle_degrees": 32, "metal_surface_energy_J_per_m2": 1.34, "ceramic_surface_energy_mean_of_both_faces_J_per_m2": 3.79, "first_layer_above_highest_ceramic_atom_angstrom": 2.14, "first_layer_to_nearest_ceramic_atom": {"Au–B": {"least_angstrom": 2.26, "mean_angstrom": 2.29, "film_atoms": 7, "film_atoms_near_the_least": 7, "near_means_within_angstrom": 0.35}, "Au–V": {"least_angstrom": 3.78, "mean_angstrom": 3.89, "film_atoms": 7, "film_atoms_near_the_least": 7, "near_means_within_angstrom": 0.35}}, "in_the_top_angstrom_of_a_cell_of_the_bare_face": "2 B", "area_angstrom2": 54.0, "film_principal_strains": [0.029, 0.029], "angle_as_laid_between_film_shortest_in_plane_bond_and_face_shortest_repeat_degrees": 21.8, "k_mesh": [4, 4, 1], "structure_relaxed_by_PET_MAD": {"cell_angstrom": [[-7.459, 2.584, 0.0], [-5.967, -5.167, 0.0], [0.0, 0.0, 27.565]], "elements": ["B", "B", "B", "B", "B", "B", "B", "B", "B", "B", "B", "B", "B", "B", "V", "V", "V", "V", "V", "V", "V", "B", "B", "B", "B", "B", "B", "B", "B", "B", "B", "B", "B", "B", "B", "V", "V", "V", "V", "V", "V", "V", "B", "B", "B", "B", "B", "B", "B", "B", "B", "B", "B", "B", "B", "B", "V", "V", "V", "V", "V", "V", "V", "Au", "Au", "Au", "Au", "Au", "Au", "Au", "Au", "Au", "Au", "Au", "Au", "Au", "Au", "Au", "Au", "Au", "Au", "Au", "Au", "Au", "Au", "Au", "Au", "Au", "Au", "Au", "Au"], "positions_angstrom": [[-4.476, 0.855, 12.865], [-8.945, -1.732, 12.859], [-7.463, -4.306, 12.84], [-5.97, -1.712, 12.888], [-11.943, -1.725, 12.89], [-2.978, -1.721, 12.871], [-7.457, 0.861, 12.875], [-8.943, -3.454, 12.916], [-7.45, -0.865, 12.837], [-5.966, -3.442, 12.889], [-4.473, -0.846, 12.873], [-10.433, -0.869, 12.924], [-1.497, -0.866, 12.903], [-5.979, 1.715, 12.867], [-10.451, -2.582, 11.38], [-8.953, -0.008, 11.378], [-7.459, -2.585, 11.372], [-5.965, 0.006, 11.363], [-4.468, -2.582, 11.381], [-2.984, -0.008, 11.365], [-7.46, 2.595, 11.375], [-4.476, 0.863, 9.862], [-8.951, -1.723, 9.865], [-7.459, -4.306, 9.858], [-5.966, -1.722, 9.866], [-11.934, -1.721, 9.869], [-2.983, -1.723, 9.864], [-7.46, 0.862, 9.864], [-8.952, -3.445, 9.867], [-7.459, -0.861, 9.859], [-5.966, -3.443, 9.866], [-4.474, -0.862, 9.862], [-10.442, -0.861, 9.871], [-1.491, -0.861, 9.865], [-5.968, 1.724, 9.862], [-10.442, -2.584, 8.37], [-8.95, -0.0, 8.37], [-7.459, -2.584, 8.37], [-5.967, 0.0, 8.37], [-4.475, -2.584, 8.37], [-2.983, 0.0, 8.37], [0.0, 0.0, 8.37], [-4.477, 0.862, 6.822], [-8.952, -1.722, 6.822], [-7.46, -4.306, 6.822], [-5.968, -1.722, 6.822], [-11.935, -1.722, 6.822], [-2.985, -1.722, 6.822], [-7.46, 0.862, 6.822], [-8.952, -3.444, 6.821], [-7.46, -0.861, 6.821], [-5.968, -3.444, 6.821], [-4.476, -0.861, 6.821], [-10.443, -0.861, 6.821], [-1.493, -0.861, 6.821], [-5.968, 1.723, 6.821], [-10.444, -2.583, 5.5], [-8.952, 0.001, 5.5], [-7.461, -2.583, 5.5], [-5.969, 0.001, 5.5], [-4.477, -2.583, 5.5], [-2.985, 0.001, 5.5], [-5.969, -5.167, 5.5], [-9.677, 0.958, 15.033], [-12.392, -0.882, 14.998], [-15.228, -1.434, 15.06], [-17.86, -2.502, 15.022], [-14.341, 1.277, 15.005], [-9.696, -1.84, 14.996], [-12.802, -3.668, 15.006], [-7.897, 0.419, 17.347], [-10.684, -0.628, 17.328], [-13.459, -1.825, 17.396], [-16.224, -2.828, 17.425], [-12.951, 1.172, 17.369], [-15.751, 0.11, 17.384], [-11.074, -3.559, 17.318], [-6.189, 0.206, 19.697], [-8.96, -0.901, 19.697], [-11.73, -2.009, 19.697], [-14.5, -3.116, 19.697], [-11.304, 0.944, 19.697], [-14.074, -0.163, 19.697], [-16.844, -1.27, 19.697], [-9.599, 0.698, 22.065], [-12.369, -0.409, 22.065], [-15.14, -1.516, 22.065], [-17.91, -2.624, 22.065], [-14.713, 1.436, 22.065], [-10.025, -2.254, 22.065], [-12.795, -3.362, 22.065]]}, "structure_relaxed_by_DFT": {"cell_angstrom": [[-7.459, 2.584, 0.0], [-5.967, -5.167, 0.0], [0.0, 0.0, 27.565]], "elements": ["B", "B", "B", "B", "B", "B", "B", "B", "B", "B", "B", "B", "B", "B", "V", "V", "V", "V", "V", "V", "V", "B", "B", "B", "B", "B", "B", "B", "B", "B", "B", "B", "B", "B", "B", "V", "V", "V", "V", "V", "V", "V", "B", "B", "B", "B", "B", "B", "B", "B", "B", "B", "B", "B", "B", "B", "V", "V", "V", "V", "V", "V", "V", "Au", "Au", "Au", "Au", "Au", "Au", "Au", "Au", "Au", "Au", "Au", "Au", "Au", "Au", "Au", "Au", "Au", "Au", "Au", "Au", "Au", "Au", "Au", "Au", "Au", "Au", "Au", "Au"], "positions_angstrom": [[-4.479, 0.861, 12.862], [-8.951, -1.727, 12.856], [-7.464, -4.301, 12.852], [-5.976, -1.709, 12.868], [-11.946, -1.717, 12.863], [-2.982, -1.714, 12.866], [-7.459, 0.87, 12.862], [-8.948, -3.444, 12.88], [-7.454, -0.862, 12.852], [-5.968, -3.441, 12.882], [-4.477, -0.841, 12.863], [-10.442, -0.863, 12.904], [-1.501, -0.859, 12.88], [-5.985, 1.722, 12.858], [-10.455, -2.582, 11.375], [-8.951, -0.005, 11.376], [-7.462, -2.583, 11.361], [-5.971, 0.006, 11.355], [-4.472, -2.572, 11.377], [-2.983, -0.001, 11.356], [-7.466, 2.595, 11.36], [-4.477, 0.864, 9.865], [-8.954, -1.722, 9.867], [-7.46, -4.304, 9.861], [-5.968, -1.721, 9.865], [-11.935, -1.718, 9.869], [-2.984, -1.722, 9.867], [-7.461, 0.863, 9.865], [-8.953, -3.443, 9.865], [-7.461, -0.86, 9.862], [-5.967, -3.442, 9.865], [-4.475, -0.86, 9.863], [-10.444, -0.86, 9.87], [-1.493, -0.861, 9.864], [-5.969, 1.726, 9.863], [-10.442, -2.584, 8.37], [-8.95, 0.0, 8.37], [-7.459, -2.584, 8.37], [-5.967, 0.0, 8.37], [-4.475, -2.584, 8.37], [-2.983, 0.0, 8.37], [0.0, 0.0, 8.37], [-4.477, 0.862, 6.822], [-8.952, -1.722, 6.822], [-7.46, -4.306, 6.822], [-5.968, -1.722, 6.822], [-11.935, -1.722, 6.822], [-2.985, -1.722, 6.822], [-7.46, 0.862, 6.822], [-8.952, -3.444, 6.821], [-7.46, -0.861, 6.821], [-5.968, -3.444, 6.821], [-4.476, -0.861, 6.821], [-10.443, -0.861, 6.821], [-1.493, -0.861, 6.821], [-5.968, 1.723, 6.821], [-10.444, -2.583, 5.5], [-8.952, 0.001, 5.5], [-7.461, -2.583, 5.5], [-5.969, 0.001, 5.5], [-4.477, -2.583, 5.5], [-2.985, 0.001, 5.5], [-5.969, -5.167, 5.5], [-9.789, 0.792, 15.054], [-12.228, -0.943, 15.021], [-15.042, -1.59, 15.109], [-17.824, -2.416, 15.038], [-14.26, 1.204, 15.023], [-9.58, -2.042, 15.031], [-12.888, -3.711, 15.024], [-7.861, 0.344, 17.342], [-10.611, -0.699, 17.336], [-13.382, -1.871, 17.387], [-16.169, -2.873, 17.396], [-12.868, 1.161, 17.356], [-15.64, 0.051, 17.386], [-11.042, -3.592, 17.321], [-6.127, 0.163, 19.644], [-8.897, -0.945, 19.644], [-11.668, -2.052, 19.644], [-14.438, -3.159, 19.644], [-11.241, 0.901, 19.644], [-14.012, -0.207, 19.644], [-16.782, -1.314, 19.644], [-9.536, 0.655, 22.012], [-12.307, -0.453, 22.012], [-15.077, -1.56, 22.012], [-17.847, -2.667, 22.012], [-14.651, 1.393, 22.012], [-9.963, -2.298, 22.012], [-12.733, -3.405, 22.012]]}, "notes_on_the_results": {"warnings": ["To fit the cell, the film's area is enlarged by over 5%. The metal's surface energy is that strained film's. The comparison with measurements used unstrained ones, so it doesn't test this one.", "The work to part, the contact angle and any cap on the work of adhesion are the strained film's too. A thick film or a drop would shed the strain, and its values would need a less strained cell."]}, "run_times": ["search of a film's placings with PET-MAD (91 atoms): 55 s on 16 vCPUs (AMD EPYC).", "r²SCAN+rVV10 relaxation of a slab, 5 runs (28 to 91 atoms): 19 to 294 s each on 16 vCPUs (AMD EPYC).", "r²SCAN+rVV10 relaxation of a metal's crystal and slab, 2 runs (8 atoms): 22 to 27 s each on 16 vCPUs (AMD EPYC, Intel Xeon)."]}